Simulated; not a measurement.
{"formula": "Ca3LaMn4O12", "space_group": "Pm", "property": "band gap", "method": {"name": "HSE06, without phonons or spin–orbit coupling", "program": "dft", "known_error": "In our tests HSE06 and r²SCAN disagreed on which magnets are half-metals, as on Co₂MnSi and Co₂FeSi, and we have no test of one spin's gap against measurement."}, "notes": ["HSE06 exaggerates a metal's splitting of the spins, and can make a half-metal of one that really has no such gap, or no moments.", "The calculation keeps the crystal's symmetry, so it could miss a gap that needs orbitals or charges to order, or atoms to pair.", "The remaining notes are on the crystal's structure and ground state.", "r²SCAN+U can choose the wrong magnetic order, or give one to a crystal that really has none."], "caution": "The crystal's structure or ground state is in some doubt; see the notes after the results.", "structure": {"cell": {"a": 5.345, "b": 7.554, "c": 5.362, "beta": 90.3}, "sites": [["Ca", "1a", 0, 0, 0], ["Ca", "1a", 0.4858, 0, 0.4945], ["Ca", "1b", 0.4996, 0.5, 0.4275], ["La", "1b", 0.9891, 0.5, 0.9388], ["Mn", "2c", 0.4928, 0.2446, 0.9614], ["Mn", "2c", 0.9927, 0.2452, 0.4626], ["O", "1a", 0.5649, 0, 0.9398], ["O", "1a", 0.9202, 0, 0.4515], ["O", "1b", 0.0609, 0.5, 0.4631], ["O", "1b", 0.4392, 0.5, 0.9772], ["O", "2c", 0.205, 0.2149, 0.7488], ["O", "2c", 0.2748, 0.2128, 0.2439], ["O", "2c", 0.7095, 0.2885, 0.6785], ["O", "2c", 0.774, 0.2783, 0.1808]], "relaxed_in": "r²SCAN+U (U = 1.7 eV on Mn)", "starting_structure": "a calculated one from the Alexandria database"}, "values": {"band_gap_eV": 0.0, "gap_of_one_spin_eV": 3.89, "sizes_of_the_largest_moments_within_atomic_spheres_μB": {"Mn": 2.88}}, "ground_state": {"method": "r²SCAN+U", "program": "dft", "energy_above_hull_meV_per_atom": 6, "band_gap_eV": 0.0, "magnetic_order": "ferromagnetic"}, "notes_on_the_results": {"notes": ["It is a half-metal in HSE06: the minority spin has a gap of 3.89 eV, with the Fermi level about 2.2 eV above the gap's lower edge.", "In r²SCAN+U it is a half-metal too.", "The remaining notes are on the crystal's structure and ground state.", "The ground state's Fermi level lies about 0.7 eV above a gap of about 0.6 eV, with 1 electron between them for every 20 atoms.", "The crystal comes out as a metal with its U, which suits insulators: a U favours moments, and an order of charges or orbitals that would open a gap can be missed."]}, "run_times": {"this_property": ["HSE06 single point with band energies, 2 runs (20 atoms, 64 k-points, bands at 4 k-points, spin-polarised): 7.3 to 7.8 min each on 16 vCPUs (AMD EPYC).", "PBEsol+U single point, 6 runs (20 atoms, 12 k-points, spin-polarised): 11 to 19 s each on 4 vCPUs (AMD EPYC), summing to 87 s.", "PBEsol+U search for the lowest filling of the orbitals (20 atoms, 12 k-points, spin-polarised, light settings): 21 s on 4 vCPUs (AMD EPYC).", "Together these used 4.1 vCPU-hours."]}}